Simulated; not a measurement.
{"formula": "PdMo(NH3)4O4", "space_group": "I4_1/amd", "property": "refractive index and optical absorption", "method": {"name": "r²SCAN+rVV10 by independent particles, moved to HSE06's gap, without excitons, local fields, phonons or spin–orbit coupling", "program": "dft", "known_error": "In our tests on three crystals of molecules or rare-gas atoms the refractive index was 6 to 9% too high, partly because their relaxed cells are denser than the measured ones."}, "notes": ["If this gap lies between the filled and the empty d levels of Pd, excitations within that shell can absorb light far below it.", "The onsets rest on HSE06's gap, which is too narrow in such crystals, and leave out excitons, which lower a real edge and so take back much of that error, or reverse it. In our two tests, that gap lay 0.3 and 0.4 eV above the measured edge of absorption.", "The remaining notes are on the crystal's structure and ground state.", "In a crystal of molecules, the gap in r²SCAN+rVV10 was typically 35 to 45% narrower than by G₀W₀ in our tests."], "values": {"refractive_index_at_long_wavelengths": 1.73, "electronic_permittivity": 3.01, "refractive_index_at_589_nm": 1.76, "refractive_index_at_589_nm_by_polarisation": {"across c": 1.78, "along c": 1.72}, "birefringence_at_long_wavelengths": 0.055, "birefringence_at_589_nm": 0.06, "abbe_number": 39, "onset_of_direct_absorption_at_1_per_μm_eV": 5.59, "onset_above_band_gap_eV": 0.53, "onset_of_direct_absorption_at_10_per_μm_eV": 6.11, "direct_absorption_at_589_nm_per_μm": 0, "efficiency_of_an_ideal_solar_cell_0.5_μm_thick_by_direct_absorption_percent": 0.0}, "structure": {"origin_choice": 2, "cell": {"a": 7.394, "c": 15.436}, "sites": [["Pd", "4a", 0, 0.75, 0.125], ["Mo", "4b", 0, 0.25, 0.375], ["O", "16h", 0, 0.0538, 0.3094], ["N", "16h", 0, 0.0264, 0.1254], ["H", "16h", 0, 0.0614, 0.19], ["H", "32i", 0.1113, 0.0835, 0.0968]], "relaxed_in": "r²SCAN+rVV10", "starting_structure": "a measured one from the Crystallography Open Database"}, "ground_state": {"method": "r²SCAN+rVV10", "program": "dft", "energy_above_hull_meV_per_atom": 0, "magnetic_order": "none"}, "notes_on_the_results": {"notes": ["Every transition is moved up by 1.58 eV, which makes the least direct gap 5.08 eV, as in HSE06. That is also its band gap, to within 0.02 eV.", "The transition across r²SCAN+rVV10's least direct gap, at Γ, is forbidden or nearly so: its Kane energy 2|p|²/m is under 0.01 eV. The first transition at that point whose mean Kane energy is 1 eV or more lies 1.81 eV higher.", "Direct absorption that is under 1 per μm, but can still matter in a thick piece, begins at the least direct gap of 5.08 eV.", "Some polarisation reaches 1 per μm at 5.39 eV, and at 5.62 eV all of them do, a spread of 0.23 eV. By axis, it is first reached at 5.62 eV across c and 5.39 eV along c. In between, the strongest absorption falls back to 0.82 per μm, at 5.54 eV.", "Up to 12 eV, the mean ε₂, smoothed by 0.1 eV, has 5 peaks, of which the lowest in energy and the most prominent are 0.54 at 6.2 eV, 6.8 at 7.0 eV, 4.5 at 9.6 eV and 3.0 at 11.3 eV."]}, "run_times": {"this_property": ["HSE06 single point with band energies (44 atoms, 16 k-points, bands at 5 k-points): 47 s on 16 vCPUs (Intel Xeon).", "r²SCAN+rVV10 single point with independent-particle optics (44 atoms, 36 k-points, 18-point k-mesh for the optics, 212 bands, k·p interpolation between the k-points): 2.2 min on 4 vCPUs (Intel Xeon).", "r²SCAN+rVV10 single point with independent-particle optics (44 atoms, 36 k-points, 1 k-point for the optics, 82 empty bands): 20 s on 16 vCPUs (Intel Xeon).", "Together these used 27 vCPU-minutes."]}}